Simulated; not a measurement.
{"formula": "Pb4V2O4(Se2O5)(SeO3)4", "space_group": "Fdd2", "property": "the gap and the moments in a hybrid functional", "method": {"name": "a hybrid functional, starting from the crystal as relaxed in r²SCAN", "program": "dft", "settings": {"hybrid": "PBE0"}, "run_in": "PBE0", "as_run": ["The DFT code calculated the crystal as relaxed in r²SCAN, with no atom moved, in PBE0, which has 25% exact exchange at every range, with the rest of exchange and correlation from PBE."], "in_general": "Bands and any moments are made self-consistent in the hybrid from the ground state's magnetic order, with atoms held and without spin–orbit coupling. The less a crystal screens, the more exact exchange it needs. In our tests against 125 nonmagnetic solids' measured gaps, HSE06 was mostly nearer where PBE0 gave under 5 eV, which averaged 0.5 too wide. PBE0 was nearer above. Beyond 6.5 eV both fell short. The DFT code gives the levels and the moments, and our own scripts find the band edges among them.", "caveats": ["Spin–orbit coupling, which is left out, may narrow this gap. In our tests on 186 insulators with lead, pooled over methods from PBE and r²SCAN to hybrids and G₀W₀, it took 0.3 eV off the gap in the median, and up to 1.4."]}, "notes": ["The DFT code calculated the crystal as relaxed in r²SCAN, with no atom moved, in PBE0, which has 25% exact exchange at every range, with the rest of exchange and correlation from PBE."], "values": {"band_gap_by_PBE0_in_eV": 4.33}, "structure": {"cell": {"a": 12.318, "b": 25.007, "c": 13.1}, "sites": [["Pb", "16b", 0.1047, 0.2106, 0], ["Pb", "16b", 0.1172, 0.1306, 0.7175], ["V", "16b", 0.11, 0.1324, 0.2564], ["Se", "16b", 0.0972, 0.0599, 0.9587], ["Se", "16b", 0.1075, 0.4495, 0.7252], ["Se", "16b", 0.1188, 0.0292, 0.5074], ["O", "8a", 0, 0, 0.4443], ["O", "16b", 0.0146, 0.4268, 0.5337], ["O", "16b", 0.0281, 0.404, 0.7908], ["O", "16b", 0.0458, 0.208, 0.5627], ["O", "16b", 0.046, 0.0582, 0.8387], ["O", "16b", 0.0598, 0.0564, 0.6112], ["O", "16b", 0.0636, 0.1671, 0.1602], ["O", "16b", 0.0692, 0.2251, 0.8038], ["O", "16b", 0.0723, 0.1563, 0.3949], ["O", "16b", 0.0737, 0.3296, 0.4644], ["O", "16b", 0.0858, 0.3698, 0.205]], "relaxed_in": "r²SCAN", "starting_structure": "a measured one from the Crystallography Open Database"}, "notes_on_the_results": {"notes": ["Band gap (PBE0): 4.33 eV, indirect, from Γ to a point near k = (0.6, 0, 0). The least direct gap is 4.36 eV, at Γ. Spin–orbit coupling, which is left out, may narrow this gap. In our tests on 186 insulators with lead, pooled over methods from PBE and r²SCAN to hybrids and G₀W₀, it took 0.3 eV off the gap in the median, and up to 1.4. r²SCAN's own gap is 2.55 eV, and its least direct gap is 2.56 eV. Here k is in the reciprocal axes of the conventional cell."]}, "run_times": {"this_calculation": ["PBE0 single point with band energies (66 atoms, 9 k-points, bands at 2 k-points): 2.4 min on 32 vCPUs (AMD EPYC)."]}}